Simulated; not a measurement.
{"formula": "C15H9BrCl2O", "space_group": "P2_1", "property": "Bader charges", "method": {"name": "r²SCAN+rVV10, with Bader's analysis of the density", "program": "our DFT code", "known_error": "In our tests on over 100 crystals, our DFT code's and VASP's mean charges of an element differed by 0.01 e in the median, and by about 0.3 e at most, in perchlorates, where our DFT code's match a calculation with all the electrons."}, "notes": ["Sites are numbered by element in the order of the structure's list, and are given only where an element's atoms differ by 0.05 e or more.", "A Bader charge is not an oxidation state: in a salt it's usually smaller, and in an alloy it also counts how the atoms share the space.", "Our own script averages the atoms' charges, and gives any maximum of the density on a bond between two like atoms of a non-metal or metalloid to those atoms.", "The remaining notes are on the crystal's structure and ground state.", "In a crystal of molecules, the gap in r²SCAN+rVV10 was typically 35 to 45% narrower than by G₀W₀ in our tests."], "values": {"mean_charges_e": {"C": 0.06, "H": 0.09, "O": -1.18, "Br": -0.07, "Cl": -0.25}, "charges_of_unlike_sites_e": {"C1": 0.03, "C2": 0.01, "C3": 0.02, "C4": -0.01, "C5": -0.03, "C6": 0.02, "C7": 0.01, "C8": -0.11, "C9": 0.01, "C10": 0.03, "C11": 1.05, "C12": -0.03, "C13": -0.01, "C14": 0.01, "C15": -0.03, "H1": 0.07, "H2": 0.09, "H3": 0.09, "H4": 0.07, "H5": 0.08, "H6": 0.07, "H7": 0.1, "H8": 0.12, "H9": 0.08}, "mean_basin_volumes_Å3": {"C": 10.4, "H": 6.2, "O": 19.0, "Br": 35.8, "Cl": 30.4}}, "structure": {"cell": {"a": 7.495, "b": 9.741, "c": 9.564, "beta": 109.22}, "sites": [["C", "2a", 0.0001, 0, 0.2457], ["C", "2a", 0.0129, 0.1103, 0.1571], ["C", "2a", 0.0744, 0.0068, 0.399], ["C", "2a", 0.0993, 0.2306, 0.2225], ["C", "2a", 0.1545, 0.1291, 0.4631], ["C", "2a", 0.1688, 0.2432, 0.3775], ["C", "2a", 0.2525, 0.3643, 0.4604], ["C", "2a", 0.3145, 0.486, 0.428], ["C", "2a", 0.3364, 0.9166, 0.1052], ["C", "2a", 0.3504, 0.0133, 0.0028], ["C", "2a", 0.375, 0.597, 0.5399], ["C", "2a", 0.4307, 0.9393, 0.2547], ["C", "2a", 0.4483, 0.6535, 0.8046], ["C", "2a", 0.46, 0.131, 0.0459], ["C", "2a", 0.4619, 0.5585, 0.6989], ["H", "2a", 0.0418, 0.6009, 0.9624], ["H", "2a", 0.0718, 0.9178, 0.466], ["H", "2a", 0.11, 0.3151, 0.1527], ["H", "2a", 0.2103, 0.137, 0.5827], ["H", "2a", 0.2664, 0.3558, 0.5769], ["H", "2a", 0.247, 0.8273, 0.0693], ["H", "2a", 0.3667, 0.7462, 0.7678], ["H", "2a", 0.412, 0.8663, 0.3343], ["H", "2a", 0.4686, 0.205, 0.9639], ["O", "2a", 0.3549, 0.7179, 0.5036], ["Br", "2a", 0.3183, 0.5373, 0.2379], ["Cl", "2a", 0.1069, 0.3492, 0.8366], ["Cl", "2a", 0.2183, 0.9907, 0.8179]], "relaxed_in": "r²SCAN+rVV10", "starting_structure": "a measured one from the Crystallography Open Database"}, "ground_state": {"method": "r²SCAN+rVV10", "program": "our DFT code", "energy_above_hull_meV_per_atom": 240, "magnetic_order": "none"}, "run_times": {"this_property": ["Our DFT code, r²SCAN+rVV10 single point with Bader charges (56 atoms, 60 k-points): 40 s on 16 vCPUs (Intel Xeon)."]}}